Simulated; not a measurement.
{"formula": "Hf5CuZn4", "space_group": "P4/mmm", "property": "electric field gradients and quadrupole couplings", "method": {"name": "r²SCAN", "program": "dft", "known_error": "In our tests on 74 crystals, none a known magnet or with a U, 83 quadrupole couplings lay typically 10% from the measured ones, but small ones can be far off, and in four salts with nearly degenerate d orbitals Fe's Mössbauer splittings were mostly 1.6 to 3 times too large."}, "notes": ["The gradients are for atoms at rest. Vzz is the tensor's principal value of largest size. A coupling is the size of eQVzz/h, for the isotope's tabulated quadrupole moment Q (Stone, IAEA, INDC(NDS)-0833, 2021). A site's number counts its element's sites in the structure's order.", "Spin–orbit coupling is left out, which can move the gradients at and beside Hf. In our tests it moved some heavy elements' by next to nothing, and Bi's in Bi₂Se₃ by over half.", "The gradients are those of the magnetic state, whose order, uneven filling of the orbitals or slight distortion can give a site a gradient or an asymmetry that the structure's symmetry forbids. Where it makes a site's atoms differ, the largest is given. An NQR line leaves out the hyperfine field of that order, which would split it."], "caution": "Some of these results are doubtful; see the notes after them.", "values": {"sites": {"Hf1": {"Vzz_1e21_V_per_m2": null}, "Hf2": {"Vzz_1e21_V_per_m2": -0.29, "asymmetry": 0.0, "isotope": "177Hf", "quadrupole_coupling_size_MHz": 23.8, "highest_NQR_line_MHz": 5.1}, "Hf3": {"Vzz_1e21_V_per_m2": -0.23, "asymmetry": 0.0, "isotope": "177Hf", "quadrupole_coupling_size_MHz": 18.9, "highest_NQR_line_MHz": 4.04}, "Cu": {"Vzz_1e21_V_per_m2": -1.23, "asymmetry": 0.0, "Vzz_axis": "along c", "isotope": "63Cu", "quadrupole_coupling_size_MHz": 6.56, "highest_NQR_line_MHz": 3.28}, "Zn1": {"Vzz_1e21_V_per_m2": null}, "Zn2": {"Vzz_1e21_V_per_m2": -0.29, "asymmetry": 0.0, "isotope": "67Zn", "quadrupole_coupling_size_MHz": 0.855, "highest_NQR_line_MHz": 0.257}}}, "structure": {"cell": {"a": 3.269, "c": 16.351}, "sites": [["Hf", "1a", 0, 0, 0], ["Hf", "2g", 0, 0, 0.2014], ["Hf", "2g", 0, 0, 0.4037], ["Cu", "1d", 0.5, 0.5, 0.5], ["Zn", "2h", 0.5, 0.5, 0.1006], ["Zn", "2h", 0.5, 0.5, 0.3024]], "relaxed_in": "r²SCAN", "starting_structure": "a calculated one from the Alexandria database"}, "ground_state": {"method": "r²SCAN", "program": "dft", "energy_above_hull_meV_per_atom": 36, "magnetic_order": "antiferromagnetic", "kind_of_order_is_decided_in_this_method": false}, "notes_on_the_results": {"notes": ["In 10²¹ V/m², Vzz comes out as −0.17 (asymmetry 0.00) at Hf1 and +0.02 (asymmetry 0.00) at Zn1. That isn't given as a value, since it changes much with the k-points.", "At Cu, a coarser mesh of k-points changes the gradient by 8%.", "By Löwdin's projections, Cu's d orbitals hold 9.63 electrons, and dxy + dx²−y² − (dxz + dyz)/2 − dz² is −0.02, with z along the axis of Vzz. These counts move charge from anions to cations, so they compare only between sites with like neighbours, and to about 0.03 electron. A positive imbalance makes Vzz more positive, but uneven p orbitals, which aren't counted, often outweigh it.", "At Hf2, Hf3 and Zn2, a coarser mesh of k-points may change the gradient by up to a quarter, or by 0.04 × 10²¹ V/m² where it is small.", "The remaining notes are on the crystal's structure and ground state.", "The magnetic order is undecided, since the lowest states are too close to rank with confidence. DFT often gives a metal weak moments that the real one lacks, so this one's may not be real."]}, "run_times": {"this_property": ["r²SCAN single point with electric field gradients, 2 runs (20 atoms, spin-polarised): 54 s (242 k-points) and 3.1 min (578 k-points) on 16 vCPUs.", "r²SCAN single point (20 atoms, 242 k-points, spin-polarised): 82 s on 16 vCPUs (AMD EPYC).", "Together these used 86 vCPU-minutes."]}}